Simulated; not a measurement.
{"formula": "BaAg2ZrF8", "space_group": "P2/m", "property": "electronic permittivity and Born charges", "method": {"name": "HSE06 perturbation theory, with the ions held, on the structure from r²SCAN", "program": "dft", "known_error": "In our tests of HSE06 on 19 crystals without moments, the electronic permittivity was typically 2% from the measured one, and at worst 35% too low."}, "notes": ["The indices and the reflectance, at normal incidence, hold well below the gap and above the vibrations, and the polarisability is by Clausius and Mossotti's relation. A single permittivity is a mean over directions, and the single index and the reflectance follow from the mean electronic permittivity. The principal indices are listed lowest first, and the birefringence is their spread.", "Tensors have x along a and y in the plane of a and b, and a Born tensor is that of the atom at its site's listed position, with a row for each direction of the field. An element's sites are numbered in the structure's order.", "The remaining notes are on the crystal's structure and ground state.", "r²SCAN puts Cu's and Ag's filled d levels too high, so such a compound's gap is typically 1 to 2 eV too narrow, and can close."], "caution": "Some of these results are doubtful; see the notes after them.", "structure": {"cell": {"a": 4.416, "b": 7.892, "c": 5.602, "beta": 95.54}, "sites": [["Ag", "2i", 0, 0.247, 0], ["Ba", "1g", 0.5, 0, 0.5], ["Zr", "1h", 0.5, 0.5, 0.5], ["F", "2m", 0.0205, 0, 0.7549], ["F", "2n", 0.1058, 0.5, 0.284], ["F", "4o", 0.399, 0.3045, 0.7149]], "relaxed_in": "r²SCAN", "starting_structure": "a calculated one from the Alexandria database"}, "values": {"electronic_permittivity": 2.4, "refractive_index": 1.55, "principal_refractive_indices": [1.534, 1.553, 1.565], "birefringence": 0.031, "reflectance_below_the_gap": 0.047, "electronic_polarisability_Å3_per_formula_unit": 14.8, "electronic_permittivity_tensor": [[2.37, 0, 0.03], [0, 2.45, 0], [0.03, 0, 2.39]], "born_charges_e": [{"site": "Ag", "mean": 1.35, "tensor": [[1.09, 0, -0.16], [0, 1.54, 0], [-0.22, 0, 1.43]]}, {"site": "Ba", "mean": 2.66, "tensor": [[3.0, 0, 0.05], [0, 2.69, 0], [0.07, 0, 2.3]]}, {"site": "Zr", "mean": 4.79, "tensor": [[4.65, 0, 0.25], [0, 4.98, 0], [0.46, 0, 4.74]]}, {"site": "F1", "mean": -1.28, "tensor": [[-1.34, 0, 0], [0, -1.26, 0], [0.03, 0, -1.23]]}, {"site": "F2", "mean": -1.26, "tensor": [[-1.55, 0, -0.58], [0, -0.91, 0], [-0.55, 0, -1.31]]}, {"site": "F3", "mean": -1.27, "tensor": [[-1.01, -0.19, 0.29], [-0.2, -1.6, 0.43], [0.24, 0.46, -1.2]]}]}, "ground_state": {"method": "r²SCAN", "program": "dft", "energy_above_hull_meV_per_atom": 98, "magnetic_order": "none"}, "notes_on_the_results": {"notes": ["The structure's stability wasn't tested in HSE06. In r²SCAN a vibration at Γ is imaginary, at 104i cm⁻¹."]}, "run_times": {"this_property": ["HSE06 single point (12 atoms, 24 k-points): 11 s on 16 vCPUs (Intel Xeon).", "HSE06 DFPT permittivity and Born charges with their ground state (12 atoms, 24 k-points, further k-points of its own for the field's response): 69 s on 16 vCPUs (Intel Xeon).", "Together these used 21 vCPU-minutes."]}}